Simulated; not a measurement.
{"formula": "CeBiCl6", "space_group": "C2/m", "property": "effective masses", "method": {"name": "r²SCAN+rVV10 without spin–orbit coupling or phonons, as the bare bands' conductivity masses, averaged over each edge's carriers at 300 K", "program": "The DFT code and BoltzTraP2 26.3.1"}, "notes": ["A carrier's mass is the harmonic mean over directions.", "The distance to the next band is the least at one k-point, among the states within 0.1 eV of the edge.", "A density-of-states mass is that of one band with both spins which would hold as many carriers.", "Spin–orbit coupling on its heavy atoms can change the masses markedly.", "The moments are held in their order, which a real crystal may have lost at 300 K. Another order, even of nearly the same energy, can halve or double a heavy mass.", "Values are capped at 50 mₑ. A heavier mass is only rough, and the interpolation's noise can make it far too light.", "Coordinates of k are in the reciprocal axes of the conventional cell.", "The remaining notes are on the crystal's structure and ground state.", "r²SCAN leaves the 4f electron of trivalent Ce at the Fermi level, which can make an insulator a metal. A partly filled 4f shell has several states in r²SCAN, and a calculation can end in one that is up to 0.1 eV per atom above the lowest.", "With spin–orbit coupling a gap in r²SCAN+rVV10 is usually too narrow, so it needn't be nearer the real one than the gap without.", "r²SCAN+rVV10 can choose the wrong magnetic order, or give one to a crystal that really has none."], "caution": "Some of these results are doubtful; see the notes after them.", "structure": {"cell": {"a": 6.826, "b": 10.93, "c": 6.818, "beta": 105.75}, "sites": [["Ce", "2a", 0, 0, 0], ["Bi", "2d", 0, 0.5, 0.5], ["Cl", "4i", 0.2462, 0, 0.7426], ["Cl", "8j", 0.242, 0.3334, 0.7486]], "relaxed_in": "r²SCAN+rVV10", "starting_structure": "a calculated one from the Alexandria database"}, "values": {"electron_mass_mₑ": 4.1, "electron_masses_by_direction_mₑ": {"along [10−1]": 1.5, "along [101]": 16, "along b": "over 50"}, "electron_mass_within_layers_mₑ": 2.7, "electron_density_of_states_mass_mₑ": 6.4, "effective_density_of_conduction_states_at_300_K_per_cm3": 4e+20, "conduction_bottom_at": "near k = (0.44, 0, −0.56)", "distance_to_the_next_conduction_band_of_its_spin_eV": 0.04, "distance_to_the_conduction_bottom_of_the_other_spin_eV": 0.81, "hole_mass_mₑ": "over 50", "hole_masses_by_direction_mₑ": {"along b": "over 50", "along a": "over 50", "normal to the ab plane": "over 50"}, "hole_mass_within_layers_mₑ": "over 50", "hole_density_of_states_mass_mₑ": 26, "effective_density_of_valence_states_at_300_K_per_cm3": 3.4e+21, "valence_top_at": "Γ", "distance_to_the_next_valence_band_of_its_spin_eV": 2.14, "distance_to_the_valence_top_of_the_other_spin_eV": 2.13}, "ground_state": {"method": "r²SCAN+rVV10", "program": "dft", "energy_above_hull_meV_per_atom": 88, "magnetic_order": "ferromagnetic", "kind_of_order_is_decided_in_this_method": false}, "notes_on_the_results": {"notes": ["Electrons, whose edge lies at a point near k = (0.44, 0, −0.56): 1.50 mₑ along [10−1], 15.6 along [101] and 210 along b, with a harmonic mean of 4.08. Within the layers the mass runs from 1.50 mₑ along [10−1] to 15.6 along [101], with a harmonic mean of 2.74. Their density-of-states mass, that of one band with both spins which would hold as many carriers as all their valleys do, is 6.36 mₑ. At the edge's own wavevector, the next band of its spin lies 0.17 eV higher. Among the states within 0.1 eV of the edge, that vertical distance falls to about 0.04 eV. The other spin's edge lies about 0.81 eV higher.", "The valence band comes within 0.02 eV of its top at a point near k = (0.44, 0, −0.56) too.", "Holes, whose edge lies at Γ: 1400 mₑ along b, 2800 along a and 13000 normal to the ab plane, with a harmonic mean of 2600. Within the layers the mass runs from 2800 mₑ along a to 13000 normal to the ab plane, with a harmonic mean of 4600. Their band comes within 0.02 eV of that edge at a point near k = (0.44, 0, −0.56), where the gap counts as direct. Their density-of-states mass, that of one band with both spins which would hold as many carriers as all their valleys do, is 26.3 mₑ. At the edge's own wavevector, the next band of its spin lies 2.57 eV lower. Among the states within 0.1 eV of the edge, that vertical distance falls to about 2.14 eV. The other spin's edge lies about 2.13 eV lower.", "HSE06 puts the conduction bottom at zone-boundary point k = (0, 0, 0.5), so the electrons' masses may differ from these.", "HSE06 puts the valence top at zone-boundary point k = (0, 0, 0.5), so the holes' masses may differ from these.", "The gap of these bands, 1.05 eV, is well under HSE06's, 4.27, so their edges may be other states than the real ones, or have other shapes.", "The conduction band may be cerium's 4f, which r²SCAN misplaces.", "The remaining notes are on the crystal's structure and ground state.", "The magnetic order is undecided, since the lowest states are too close to rank with confidence.", "The gap depends on the order: in r²SCAN+rVV10 and on the same k-points, another state, with opposed spins and no net moment, has a gap that is 0.07 eV wider.", "Beside the open 4f shell of trivalent Ce, the gap in r²SCAN+rVV10 usually opens at the 4f levels, and one of this size was typically a third of HSE06's in our tests."], "on_the_method": {"known_error": "We have no test on magnets or on bands as narrow as its electrons' and holes', whose masses depend strongly on the functional, and whose real carriers often hop as small polarons."}}, "run_times": {"this_property": ["r²SCAN+rVV10 single point with band energies, 6 runs (8 atoms, 192 k-points, spin-polarised): from 33 s (bands at 2 k-points) to 96 s (bands at 265 k-points) on 16 vCPUs (Intel Xeon), summing to 6.7 min.", "BoltzTraP2, band interpolation and Boltzmann transport (8 atoms, 4 bands, 591 irreducible k-points): 7 s on 4 vCPUs (Intel Xeon).", "Together these used 1.8 vCPU-hours."]}}